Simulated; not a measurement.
{"series": "Guests in place of Ni at the Σ3 (111)[1-10] symmetric tilt boundary of NiSi2 (fluorite)", "what_changes": "the guest", "about": "These values are gathered from the members' own records, and the series may have further members that aren't given here. A pair of members is compared in the methods that have both. The methods disagree on it if two put it in opposite orders, each by more than any stated margin, and it's otherwise too close to tell if one is within that margin. Signs are counted likewise. A percentage is null where the mean size is within the margin. Agreement between methods doesn't show that they're right.", "quantities": [{"quantity": "segregation energy, in eV: the guest's lowest form at the boundary less its lowest in the bulk, so negative where it's bound"}, {"quantity": "change in the ideal work of separation, in eV for each guest, when the boundary is parted into two free faces, with the guest in its lowest form on or just under either face", "methods_and_checks": [{"for": ["Al in place of Ni", "Si in place of Ni", "S in place of Ni", "Cl in place of Ni", "Ti in place of Ni", "Cu in place of Ni"], "about": "r²SCAN relaxations, from a learned potential's search, with the other methods as single points on those structures, scaled to their own lattices. They're at 0 K, with one guest in a small periodic cell. A guest is kept to its named sort of site, in the bulk too, though it may prefer another. In our tests on 6 cases in conducting compounds, twice the area moved the lowest segregation energy by 0.03 eV on average (3% of the mean size, and at most 0.05 eV), and the change in the work of separation by 0.02 eV on average (2% of the mean size, and at most 0.03 eV). Harder searches on other potentials found a form over 0.05 eV lower, in the bulk or at the boundary, in 1 of 20 random cases, and on the faces in 1 of 20. The wider cells were of NiAl, RuAl and TiN, the searches were in those, ZrN and TaN, and neither had a silicide or an antisite. Too few measurements could be compared to pass or fail our changes to cohesion in conducting compounds. r²SCAN had the right sign for 0 of 2 guests that mechanical tests find to strengthen NiAl's boundaries, or for 2 of 2 with the guest left where the cut finds it. No other compound was checked."}, {"for": ["Mn in place of Ni"], "about": "r²SCAN relaxations, from a learned potential's search, with the other methods as single points on those structures, scaled to their own lattices. They're at 0 K, with one guest in a small periodic cell. A guest is kept to its named sort of site, in the bulk too, though it may prefer another. In our tests on 6 cases in conducting compounds, twice the area moved the lowest segregation energy by 0.03 eV on average (3% of the mean size, and at most 0.05 eV), and the change in the work of separation by 0.02 eV on average (2% of the mean size, and at most 0.03 eV). Harder searches on other potentials found a form over 0.05 eV lower, in the bulk or at the boundary, in 1 of 20 random cases, and on the faces in 1 of 20. The wider cells were of NiAl, RuAl and TiN, the searches were in those, ZrN and TaN, and neither had a silicide or an antisite. Too few measurements could be compared to pass or fail our changes to cohesion in conducting compounds. r²SCAN had the right sign for 0 of 2 guests that mechanical tests find to strengthen NiAl's boundaries, or for 2 of 2 with the guest left where the cut finds it. No other compound was checked."}], "members": [{"member": "Al in place of Ni", "note": "A form on the faces that relaxed about 0.4 eV lower isn't counted, since in it the guest or a host's atom moved to the other element's site.", "r²SCAN": 0.66, "PBEsol": 0.87, "RPBE": 0.72}, {"member": "Si in place of Ni", "r²SCAN": -0.02, "PBEsol": 0.2, "RPBE": 0.13}, {"member": "S in place of Ni", "r²SCAN": -1.22, "PBEsol": -0.87, "RPBE": -1.07}, {"member": "Cl in place of Ni", "r²SCAN": -2.67, "PBEsol": -2.06, "RPBE": -2.42}, {"member": "Ti in place of Ni", "note": "A form at the boundary that relaxed about 0.9 eV lower isn't counted, since in it the guest and another defect lie apart.", "r²SCAN": 0.9, "PBEsol": 1.04, "RPBE": 0.88}, {"member": "Mn in place of Ni", "r²SCAN": -0.93, "PBEsol": -1.3, "RPBE": -1.0}, {"member": "Cu in place of Ni", "r²SCAN": 0.36, "PBEsol": 0.32, "RPBE": 0.28}], "agreement": {"margin": 0.05, "PBEsol against r²SCAN": {"on_each_member's_sign": {"agree": 6, "disagree": 0, "too_close_to_tell": 1}, "on_each_pair's_order": {"agree": 20, "disagree": 1}, "mean_difference": 0.16, "mean_absolute_difference_as_percent_of_the_mean_size": 28.7, "mean_absolute_difference_in_changes_between_members_as_percent_of_their_mean_size": 24.1}, "RPBE against r²SCAN": {"on_each_member's_sign": {"agree": 6, "disagree": 0, "too_close_to_tell": 1}, "on_each_pair's_order": {"agree": 21, "disagree": 0}, "mean_difference": 0.0629, "mean_absolute_difference_as_percent_of_the_mean_size": 11.5, "mean_absolute_difference_in_changes_between_members_as_percent_of_their_mean_size": 10.2}}}]}